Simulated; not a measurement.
{"formula": "ZrGeTe3Se", "space_group": "Cmc2_1", "property": "effective masses", "method": {"name": "r²SCAN+rVV10 without spin–orbit coupling or phonons, as the bare bands' conductivity masses, averaged over each edge's carriers at 300 K", "program": "The DFT code and BoltzTraP2 26.3.1", "known_error": "In our tests against HSE06 with spin–orbit coupling, r²SCAN's mean masses were 8% off for the electrons of 12 semiconductors and 13% off for the holes of nine, which were mostly too light."}, "notes": ["The layers lie in the ac plane.", "A carrier's mass is the harmonic mean over directions.", "The distance to the next band is the least at one k-point, among the states within 0.1 eV of the edge.", "Spin–orbit coupling on its heavy atoms can change the masses markedly.", "Coordinates of k are in the reciprocal axes of the conventional cell.", "The remaining notes are on the crystal's structure and ground state.", "Without spin–orbit coupling, a narrow gap in r²SCAN+rVV10 of a compound of Sb, Te, Hg or Tl can be too wide as well as too narrow."], "values": {"electron_mass_mₑ": 0.54, "electron_masses_by_direction_mₑ": {"along a": 0.33, "along c": 0.48, "along b": 2.7}, "electron_mass_within_layers_mₑ": 0.39, "electron_density_of_states_mass_mₑ": 0.89, "effective_density_of_conduction_states_at_300_K_per_cm3": 2.1e+19, "conduction_bottom_at": "Γ", "distance_to_the_next_conduction_band_eV": 0.0, "hole_mass_mₑ": 0.51, "hole_masses_by_direction_mₑ": {"along c": 0.33, "along b": 0.56, "along a": 0.93}, "hole_mass_within_layers_mₑ": 0.48, "hole_density_of_states_mass_mₑ": 0.58, "effective_density_of_valence_states_at_300_K_per_cm3": 1.1e+19, "valence_top_at": "zone-boundary point k = (0, 1, 0)", "distance_to_the_next_valence_band_eV": 0.19}, "structure": {"cell": {"a": 3.947, "b": 16.001, "c": 11.022}, "sites": [["Zr", "4a", 0, 0.1534, 0], ["Ge", "4a", 0, 0.2734, 0.1912], ["Te", "4a", 0, 0.1165, 0.7265], ["Te", "4a", 0, 0.2179, 0.4217], ["Te", "4a", 0, 0.4021, 0.6856], ["Se", "4a", 0, 0.4663, 0.4735]], "relaxed_in": "r²SCAN+rVV10", "starting_structure": "a calculated one from the Open Quantum Materials Database"}, "ground_state": {"method": "r²SCAN+rVV10", "program": "dft", "energy_above_hull_meV_per_atom": 37, "magnetic_order": "none"}, "run_times": {"this_property": ["r²SCAN+rVV10 single point with band energies, 6 runs (12 atoms, 80 k-points): from 17 s (bands at 48 k-points) to 46 s (bands at 228 k-points) on 16 vCPUs (AMD EPYC), summing to 3.2 min.", "BoltzTraP2, band interpolation and Boltzmann transport (12 atoms, 7 bands, 685 irreducible k-points): 20 s on 4 vCPUs (AMD EPYC).", "Together these used 53 vCPU-minutes."]}}